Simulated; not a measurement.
{"formula": "Hf3SiO8", "space_group": "I-42m", "property": "band gap", "method": {"name": "HSE06, without phonons or spin–orbit coupling, but for the values that name the coupling", "program": "dft"}, "notes": ["HSE06's band edges were sought on its k-mesh, at points where the ground state's bands lie at or near their edges, and where its own levels pointed to a narrower gap. So a place that symmetry doesn't fix is usually taken from those bands, and is only rough.", "The change that spin–orbit coupling makes to the gap is from HSE06 made self-consistent with it.", "Coordinates of k are in the reciprocal axes of the conventional cell."], "values": {"band_gap_eV": 6.32, "gap_type": "indirect", "valence_top_at": "zone-boundary point k = (0, 0, 1)", "conduction_bottom_at": "zone-boundary point k = (0.5, 0.5, 0)", "least_direct_gap_eV": 6.57, "least_direct_gap_at": "near k = (0.59, 0, 0)", "band_gap_with_spin_orbit_eV": 6.31, "least_direct_gap_with_spin_orbit_eV": 6.53}, "structure": {"cell": {"a": 4.934, "c": 10.405}, "sites": [["Hf", "2a", 0, 0, 0], ["Hf", "4d", 0, 0.5, 0.25], ["Si", "2b", 0, 0, 0.5], ["O", "8i", 0.19, 0.19, 0.1614], ["O", "8i", 0.2026, 0.2026, 0.4162]], "relaxed_in": "r²SCAN", "starting_structure": "an ordered model of a disordered alloy, made by putting other elements into a structure from the Materials Project or the Crystallography Open Database and relaxing it with the learned potential PET-OMat"}, "ground_state": {"method": "r²SCAN", "program": "dft", "energy_above_hull_meV_per_atom": 58, "band_gap_eV": 5.15, "band_gap_with_spin_orbit_eV": 5.14, "magnetic_order": "none"}, "notes_on_the_results": {"on_the_method": {"known_error": "In our tests on 19 crystals other than halides to which it gave over 6 eV, HSE06 missed the measured gap, mostly an edge of absorption, by 0.65 eV on average, and was usually too narrow."}}, "run_times": {"this_property": ["HSE06 single point with band energies, 2 runs (12 atoms): 15 s (32 k-points, bands at 1 k-point) and 65 s (75 k-points, bands at 6 k-points) on 16 vCPUs (AMD EPYC).", "HSE06+SOC single point with band energies (12 atoms, 32 k-points, bands at 1 k-point): 1.8 min on 16 vCPUs (AMD EPYC).", "Together these used 51 vCPU-minutes."]}}